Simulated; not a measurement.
{"formula": "ZnTiN2", "space_group": "Pna2_1", "property": "orbital make-up of the electronic states", "method": {"name": "r²SCAN, with Löwdin's projections of the states", "program": "our DFT code", "known_error": "In our tests on 61 crystals, our DFT code and VASP agreed within 0.05 eV on a centre and 1 point on a share nine times in ten, but another choice of orbitals often changes a share by 10 to 60% of itself, and typically moves a centre by 0.1 eV, or by 0.3 for an early metal's d and 0.7 for a metal's p."}, "notes": ["Our DFT code projects the states on free atoms' orbitals, made orthogonal by Löwdin's method, and our own script averages over energy, so counts and shares are approximate.", "A shell's centre is the mean energy of the middle 80% of its filled states, over all its element's atoms, and its marks are the means around their 10% and 90% points. Its count includes its share of the bonds, so a formally empty shell has one too.", "What a shell has below the lowest energy that is counted, as in the 2s bands of N, O and F, is left out, so its count can be short.", "In our tests against measurement (in arXiv:1505.05245 and arXiv:2007.11150), r²SCAN put the d states of Zn and Cd 1.6 to 3.2 eV too high.", "Energies are from the valence-band top, and states are counted down to −12 eV, or −17 for Zn 3d. A shell may have gaps between its marks, so its centre is a mean and needn't be a level. Weight in a distant band can pull a mark far out, and the centre too.", "The shares of the highest filled and the lowest empty state are means over any states that are degenerate with them. Those within 0.3 eV can differ, since a flatter band nearby can outweigh that state.", "The rest of the states lies in shells that aren't named, such as most elements' outer s, or in no orbital, as between the atoms. Most metals' empty p shells aren't projected on, so their neighbours' counts and shares take in part of that weight.", "The remaining notes are on the crystal's structure and ground state.", "The gap in r²SCAN is typically 20 to 30% too narrow, by our tests."], "caution": "The crystal's structure or ground state is in some doubt; see the notes after the results.", "values": {"filled_shells": {"Zn 3d": {"electrons_per_atom": 9.9, "centre_eV": -5.28, "lower_mark_eV": -5.7, "upper_mark_eV": -3.5}, "Ti 3d": {"electrons_per_atom": 2.2, "centre_eV": -2.34, "lower_mark_eV": -4.6, "upper_mark_eV": -0.8}, "N 2p": {"electrons_per_atom": 4.4, "centre_eV": -2.21, "lower_mark_eV": -5.0, "upper_mark_eV": -0.5}}, "shares_within_0.3_eV_of_the_valence_band_top_percent": {"N 2p": 80, "Zn 3d": 10, "Ti 3d": 6, "the rest": 4}, "shares_within_0.3_eV_of_the_conduction_band_bottom_percent": {"Ti 3d": 83, "N 2p": 6, "Zn 3d": 1, "the rest": 11}, "shares_of_the_highest_filled_state_percent": {"N 2p": 82, "Zn 3d": 10, "Ti 3d": 4, "the rest": 4}, "shares_of_the_lowest_empty_state_percent": {"Ti 3d": 83, "N 2p": 6, "Zn 3d": 1, "the rest": 11}}, "structure": {"cell": {"a": 5.653, "b": 6.525, "c": 5.189}, "sites": [["Zn", "4a", 0.0867, 0.124, 0], ["Ti", "4a", 0.0835, 0.6258, 0.0008], ["N", "4a", 0.0709, 0.6147, 0.6301], ["N", "4a", 0.0896, 0.1349, 0.6058]], "relaxed_in": "r²SCAN", "starting_structure": "a calculated one from the Materials Project"}, "ground_state": {"method": "r²SCAN", "program": "our DFT code", "energy_above_hull_meV_per_atom": 0, "magnetic_order": "none"}, "notes_on_the_results": {"notes": ["The remaining notes are on the crystal's structure and ground state.", "Only estimates put some other structures of this formula higher, so one may still be lower. They rest partly on a stored DFT result in our DFT code's r²SCAN, and partly on a structure that a learned potential relaxed, and DFT didn't."]}, "run_times": {"this_property": ["Our DFT code, r²SCAN single point with density of states (16 atoms, 100 k-points, 990-point k-mesh for the density of states): 35 s on 16 vCPUs (AMD EPYC)."]}}